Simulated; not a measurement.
{"formula": "CsKCoBr4", "space_group": "P2_1/m", "property": "effective masses", "method": {"name": "r²SCAN+U+rVV10 without spin–orbit coupling or phonons, as the bare bands' conductivity masses, averaged over each edge's carriers at 300 K", "program": "The DFT code and BoltzTraP2 26.3.1"}, "notes": ["A carrier's mass is the harmonic mean over directions.", "The distance to the next band is the least at one k-point, among the states within 0.1 eV of the edge.", "The masses are averaged over magnetic domains.", "The moments are held in their order, which a real crystal may have lost at 300 K. Another order, even of nearly the same energy, can halve or double a heavy mass.", "Values are capped at 50 mₑ. A heavier mass is only rough, and the interpolation's noise can make it far too light.", "These masses can depend strongly on the U, and with the same U two codes differed by a quarter in one of our tests. Real carriers in such a crystal may hop as small polarons, which are left out.", "The remaining notes are on the crystal's structure and ground state.", "In our tests on five chlorides and bromides, the gap in r²SCAN with a U was up to 1.5 eV too narrow.", "r²SCAN+U+rVV10 can choose the wrong magnetic order, or give one to a crystal that really has none."], "caution": "Some of these results are doubtful; see the notes after them.", "values": {"electron_mass_mₑ": "over 50", "electron_masses_by_direction_mₑ": {"at 8° from c": 42, "at 8° from the normal to the bc plane": "over 50", "along b": "over 50"}, "electron_density_of_states_mass_mₑ": 16, "effective_density_of_conduction_states_at_300_K_per_cm3": 1.6e+21, "distance_to_the_next_conduction_band_of_its_spin_eV": 0.03, "hole_mass_mₑ": 4.3, "hole_masses_by_direction_mₑ": {"along b": 2.3, "along a": 4.7, "normal to the ab plane": 19}, "hole_density_of_states_mass_mₑ": 6.2, "effective_density_of_valence_states_at_300_K_per_cm3": 3.8e+20, "distance_to_the_next_valence_band_of_its_spin_eV": 0.0}, "structure": {"cell": {"a": 6.683, "b": 7.49, "c": 10.308, "beta": 112.81}, "sites": [["Cs", "2e", 0.1805, 0.25, 0.4088], ["K", "2e", 0.3037, 0.25, 0.9668], ["Co", "2e", 0.6746, 0.25, 0.7904], ["Br", "2e", 0.8719, 0.25, 0.0427], ["Br", "2e", 0.8909, 0.25, 0.6518], ["Br", "4f", 0.4463, -0.01, 0.7376]], "relaxed_in": "r²SCAN+U+rVV10 (U = 2.3 eV on Co)", "starting_structure": "a calculated one from the Alexandria database"}, "ground_state": {"method": "r²SCAN+U+rVV10", "program": "dft", "energy_above_hull_meV_per_atom": 1, "magnetic_order": "antiferromagnetic"}, "notes_on_the_results": {"notes": ["Electrons: 41.5 mₑ at 8° from c, 130 at 8° from the normal to the bc plane and 390 along b, with a harmonic mean of 87. Their density-of-states mass, with all bands and valleys, is 15.9 mₑ. At the edge's own wavevector, the next band of its spin lies 0.06 eV higher. Among the states within 0.1 eV of the edge, that vertical distance falls to about 0.03 eV.", "The magnetic cell is twice as large as the crystal's primitive cell. That folds the bands, so the next band can be the same one, brought from another wavevector."], "on_the_method": {"known_error": "We have no test on magnets or on bands as narrow as its electrons' and holes', whose masses depend strongly on the functional and the U, and whose real carriers often hop as small polarons."}}, "run_times": {"this_property": ["r²SCAN+U+rVV10 single point with band energies, 9 runs (28 atoms, 48 k-points, spin-polarised): from 42 s (bands at 31 k-points) to 6.9 min (bands at 265 k-points) on 16 vCPUs, summing to 30 min.", "BoltzTraP2, band interpolation and Boltzmann transport (28 atoms, 32 bands, 538 irreducible k-points): 27 s on 4 vCPUs (AMD EPYC).", "Together these used 8.1 vCPU-hours."]}}